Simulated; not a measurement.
{"formula": "KAcSiSe4", "space_group": "P2_1/m", "property": "orbital make-up of the electronic states", "method": {"name": "r²SCAN+rVV10, with Löwdin's projections of the states", "program": "our DFT code", "known_error": "In our tests on 61 crystals, our DFT code and VASP agreed within 0.05 eV on a centre and 1 point on a share nine times in ten, but another choice of orbitals often changes a share by 10 to 60% of itself, and typically moves a centre by 0.1 eV, or by 0.3 for an early metal's d and 0.7 for a metal's p."}, "notes": ["Our DFT code projects the states on free atoms' orbitals, made orthogonal by Löwdin's method, and our own script averages over energy, so counts and shares are approximate.", "A shell's centre is the mean energy of the middle 80% of its filled states, over all its element's atoms, and its marks are the means around their 10% and 90% points. Its count includes its share of the bonds, so a formally empty shell has one too.", "Energies are from the valence-band top, and states are counted down to −12 eV, or −17 for K 3p, Ac 6d, Si 3p and Se 4p. A shell may have gaps between its marks, so its centre is a mean and needn't be a level. Weight in a distant band can pull a mark far out, and the centre too.", "The shares of the highest filled and the lowest empty state are means over any states that are degenerate with them. Those within 0.3 eV can differ, since a flatter band nearby can outweigh that state.", "The rest of the states lies in shells that aren't named, such as most elements' outer s, or in no orbital, as between the atoms. Most metals' empty p shells aren't projected on, so their neighbours' counts and shares take in part of that weight.", "The d shell of Ac is wide enough to take in part of the neighbours' states, so its weight in the filled states can be too high.", "The f shell of Ac is empty in the free atom, so its count is mixed in from other states, and its weight in the filled states depends much on the projection.", "These states are calculated without spin–orbit coupling, which would split Se 4p.", "The remaining notes are on the crystal's structure and ground state.", "The gap in r²SCAN+rVV10 is typically 20 to 30% too narrow, by our tests."], "values": {"filled_shells": {"K 3p": {"electrons_per_atom": 6.0, "centre_eV": -13.32, "lower_mark_eV": -13.4, "upper_mark_eV": -13.1}, "Ac 6d": {"electrons_per_atom": 1.8, "centre_eV": null, "lower_mark_eV": null, "upper_mark_eV": -0.8}, "Ac 5f": {"electrons_per_atom": 0.4, "centre_eV": -1.87, "lower_mark_eV": -6.6, "upper_mark_eV": -0.5}, "Si 3p": {"electrons_per_atom": 2.3, "centre_eV": null, "lower_mark_eV": null, "upper_mark_eV": -2.9}, "Se 4p": {"electrons_per_atom": 4.6, "centre_eV": -1.86, "lower_mark_eV": -4.4, "upper_mark_eV": -0.5}}, "shares_within_0.3_eV_of_the_valence_band_top_percent": {"Se 4p": 91, "Ac 5f": 3, "Ac 6d": 2, "Si 3p": 1, "the rest": 3}, "shares_within_0.3_eV_of_the_conduction_band_bottom_percent": {"Ac 6d": 54, "Se 4p": 15, "Si 3p": 2, "Ac 5f": 2, "the rest": 27}, "shares_of_the_highest_filled_state_percent": {"Se 4p": 93, "Ac 6d": 2, "Ac 5f": 1, "Si 3p": 1, "the rest": 3}, "shares_of_the_lowest_empty_state_percent": {"Ac 6d": 47, "Se 4p": 17, "Ac 5f": 1, "Si 3p": 1, "the rest": 34}}, "structure": {"cell": {"a": 6.932, "b": 6.962, "c": 9.009, "beta": 107.52}, "sites": [["K", "2e", 0.224, 0.25, 0.4318], ["Ac", "2e", 0.2675, 0.25, 0.9474], ["Si", "2e", 0.7064, 0.25, 0.8017], ["Se", "2e", 0.8801, 0.25, 0.0627], ["Se", "2e", 0.9043, 0.25, 0.6454], ["Se", "4f", 0.4943, 0.5056, 0.757]], "relaxed_in": "r²SCAN+rVV10", "starting_structure": "a calculated one from the Alexandria database"}, "ground_state": {"method": "r²SCAN+rVV10", "program": "our DFT code", "energy_above_hull_meV_per_atom": 0, "magnetic_order": "none"}, "notes_on_the_results": {"notes": ["Part of Ac 6d lies far down, among the s bands, which pull its lower mark down to −12.4 eV, and can pull its centre too, which comes out at −3.41 eV, so neither is given as a value.", "Part of Si 3p lies far down, among the s bands, which pull its lower mark down to −12.4 eV, and can pull its centre too, which comes out at −5.78 eV, so neither is given as a value.", "The highest energy at which K 3p holds most of the states is −13.16 eV, with no empty range between that and the next filled states."]}, "run_times": {"this_property": ["Our DFT code, r²SCAN+rVV10 single point with density of states (14 atoms, 48 k-points, 504-point k-mesh for the density of states): 50 s on 16 vCPUs (AMD EPYC)."]}}